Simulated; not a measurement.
{"formula": "Li2CdSiS4", "space_group": "Pmn2_1", "property": "point defect", "of": {"defect": "Dy on Cd's site"}, "method": {"name": "r²SCAN supercell at one k-point, searched from several starting structures in PBEsol, corrected for its size, and set against HSE06's band edges, with the 4f electrons of Dy held in the core, as many as Dy³⁺ has", "program": "VASP 6.6.1, with our DFT code for the band edges and the permittivity, and pydefect 0.10.1 for the correction", "known_error": "This sort of defect wasn't checked systematically, but donors' levels deeper than 0.1 eV were 0.4 eV from measured ones on average, and anion vacancies' 0.6 eV; any level at which the 4f shell of Dy gains or loses an electron is missing, and so is any charge that needs one; formation energies were 0.5 eV off for Schottky and Frenkel pairs, nearly all in halides, and a like calculation of neutral oxygen vacancies was 0.8 eV off."}, "notes": ["Charges from +1 to −1 were calculated, in a supercell of 64 atoms whose images lie 12.0 Å apart. There, at one mean-value k-point, away from Γ, VASP relaxed ten defect structures with PBEsol, and then, with r²SCAN, the best at each charge that the defect held. A relaxation stops, often at its first step in the second functional, once it is predicted to gain under 4 meV more in the first or 8 meV in the second, and that gain is counted. One that runs out of steps may have up to 50 meV left. The size correction (after Kumagai and Oba) uses a static permittivity of 6.3 to 8.1 by axis.", "Only the nearest neighbours are listed, so longer bonds may be left out.", "The remaining notes are on the crystal's structure and ground state.", "The gap in r²SCAN is typically 20 to 30% too narrow, by our tests."], "caution": "Some of these results are doubtful; see the notes after them.", "structure": {"cell": {"a": 7.662, "b": 6.801, "c": 6.342}, "sites": [["Li", "4b", 0.2457, 0.1702, 0], ["Cd", "2a", 0, 0.3554, 0.4998], ["Si", "2a", 0, 0.6756, 1.0006], ["S", "2a", 0, 0.3761, 0.903], ["S", "2a", 0, 0.6947, 0.3361], ["S", "4b", 0.223, 0.8282, 0.8825]], "relaxed_in": "r²SCAN", "starting_structure": "a calculated one from the Open Quantum Materials Database"}, "values": {"stable_charges": null, "transition_levels": null, "formation_energy_with_fermi_level_at_valence_band_top_eV": null, "formation_energy_with_fermi_level_in_mid_gap_eV": null}, "ground_state": {"method": "r²SCAN", "program": "our DFT code", "energy_above_hull_meV_per_atom": 0, "magnetic_order": "none"}, "notes_on_the_results": {"notes": ["The band edges are HSE06's, by our DFT code, 3.9 eV apart. Aligned by the mean electrostatic potential, HSE06's valence-band top lies 0.46 eV below r²SCAN's, and its conduction-band bottom 0.17 eV above r²SCAN's, whose gap is 3.23 eV with the supercell's settings. Unless it is said below, a deep level stays put while those edges move, so its depth changes by that edge's shift.", "The defect's levels aren't settled, since at a charge of −1 the whole cell rearranged. Started from the same rearrangement, the perfect supercell gains nothing that matters in PBEsol, so the rearrangement is the defect's own, and reaches too far for this cell.", "The study goes on without counting those runs of the defect, so none of the numbers below is settled. That leaves no calculated state at a charge of −1, though one there may be stable. It may lie far lower, so any formation energy below may be far too high, and any charge beyond those that were calculated is a guess. As the Fermi level rises through the gap, the defect's charge goes from +1 to 0. (+1/0) lies 3.16 eV above the valence-band top and 0.71 eV below the conduction-band bottom: its electron traps itself on a single Dy (one with 5 S neighbours). That comes from the closed shell's own orbital, counted from the band edge, which avoids the self-interaction that spreads such a carrier. This level moves with that edge, so HSE06's shift is no part of its depth. A missing state could only deepen the donor level.", "At a charge of +1, it has 5 S at 2.62 to 3.06 Å, where Cd had 4 S at 2.53 to 2.57 Å, and lies 0.4 Å off the site. At a charge of 0 the defect has the trapped electron. 69% of its orbital is on one Dy. The Dy's 5 bonds to S, of 2.62 to 3.06 Å, change by between −0.01 and +0.06 Å.", "Formation energy, not settled: 0.64 eV with the Fermi level in mid-gap (−1.29 eV at the valence-band top and 1.87 eV at the conduction-band bottom), under the conditions of growth that favour the defect most, with chemical potentials, counted from the elements at 0 K, of −4.30 eV for Dy and −0.73 eV for Cd, in equilibrium with elemental Si, solid Li₂SiS₃ from the Materials Project, solid LiDyS₂ from the Materials Project and solid Dy₄Si₃S₁₂ from the Materials Project. Where the energy is below zero, the defect would form until it had moved the Fermi level.", "At a charge of 0 the defect can capture a hole from the valence-band top, which frees 3.16 eV. Its luminescence isn't settled, since its levels aren't, so these numbers are only for information. The atoms then move, by 1.3 amu^½ Å in mass-weighted distance, and give 0.23 eV to phonons, so the emission peaks at 2.93 eV. Of that relaxation, 0.15 eV is the correction for the cell's size, mostly for the ions' polarisation beyond it. The motion and its forces are only those within the cell. By the forces that set off that motion, the phonons' mean energy is 48 meV, and so the Huang–Rhys factor is 4.8. That makes the band 0.25 eV wide at half its height in the cold, and 0.29 eV at 300 K. The two states' parabolas cross 9.3 eV up, which is the classical barrier to capture without light. Any error in HSE06's gap passes into these energies.", "At a charge of −1 at least one starting structure didn't settle, or rearranged the whole cell, and is left out. The 4f electrons of Dy are held in the core, so any band edge, level or trapping that they would bring is left out.", "These further numbers aren't settled. A state at a charge of −1 isn't counted, since the whole cell rearranged. If it is counted, then by r²SCAN's own states, at +1, 0 and −1, without the trapped one, (0/−1) lies 0.31 eV below the conduction-band bottom."]}, "run_times": {"this_property": ["Our DFT code, r²SCAN single point (16 atoms, 36 k-points): 9 s on 4 vCPUs (AMD EPYC 9R45).", "Our DFT code, HSE06 single point with band energies (16 atoms, 3×3×3 k-mesh, bands at 2 k-points): 56 s on 16 vCPUs (AMD EPYC).", "Our DFT code, r²SCAN single point with band energies (16 atoms, 64 k-points, bands at 4 k-points): 23 s on 4 vCPUs (AMD EPYC).", "Our DFT code, r²SCAN DFPT Γ-point phonons, permittivity and Born charges with their ground state (16 atoms, 36 k-points, further k-points of its own for the field's response): 6 s on one H100 GPU.", "pydefect, finite-size charge corrections, 16 runs: 1 to 4 s each on 4 vCPUs (AMD EPYC), summing to 34 s.", "Its runs, timed or not, include those on the perfect crystal, and any on an element, but not those behind its hull of competing phases."]}}